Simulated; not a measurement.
{"formula": "ScCu3", "space_group": "Pm-3n", "property": "plasma frequency and Fermi velocity", "method": {"name": "r²SCAN", "program": "The DFT code and BoltzTraP2 26.3.1", "known_error": "In our tests on 28 metals, its plasma frequencies missed the measured ones by 13% in the median and were mostly too high, most of all in the magnets Fe and FeSn, at 1.7 and 2.6 times the measured."}, "notes": ["BoltzTraP2 interpolated the bands from 85 irreducible k-points. The sums over the Fermi surface are at 300 K, without spin–orbit coupling. The plasma frequency is Drude's, unscreened. All electrons are taken to have one mean free path λ, which isn't calculated. Correlations that make electrons heavier are left out."], "structure": {"cell": {"a": 4.801}, "sites": [["Sc", "2a", 0, 0, 0], ["Cu", "6c", 0.25, 0, 0.5]], "relaxed_in": "r²SCAN", "starting_structure": "a calculated one from the Alexandria database"}, "values": {"plasma_frequency_eV": 2.46, "rms_fermi_velocity_1e5_m_per_s": 8.21, "resistivity_times_mean_free_path_1e-16_ohm_m2": 66.7}, "ground_state": {"method": "r²SCAN", "program": "dft", "energy_above_hull_meV_per_atom": 32, "magnetic_order": "none"}, "notes_on_the_results": {"notes": ["On their own k-mesh, these sums have 0.048 states per eV and atom at the Fermi level."]}, "run_times": {"this_property": ["r²SCAN single point with band energies, 2 runs (8 atoms, 500 k-points): 11 s (bands at 40 k-points) and 14 s (bands at 85 k-points) on 4 vCPUs (Intel Xeon).", "r²SCAN single point with band energies (8 atoms, 500 k-points, bands at 320 k-points): 11 s on 16 vCPUs (Intel Xeon).", "BoltzTraP2, band interpolation and Boltzmann transport, 2 runs (8 atoms, 3 bands): 4 s (40 irreducible k-points) and 4 s (85 irreducible k-points) on 4 vCPUs (Intel Xeon).", "Together these used 5.1 vCPU-minutes."]}}